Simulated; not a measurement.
{"formula": "CaNi2O4", "space_group": "P2/c", "property": "lattice thermal conductivity", "of": {"temperature_K": 600}, "method": {"name": "the phonons' Boltzmann equation with three-phonon, four-phonon and isotope scattering but none by spins, and wave-like tunnelling between branches, on forces from r²SCAN+U", "program": "The DFT code, phono3py 4.13 and FourPhonon 1.3, with our own scripts for the force constants", "known_error": "In our test of r²SCAN near 300 K on 7 crystals with such strongly damped phonons, it was typically a factor of 1.4 from the measured value, and mostly too low. None of those was a metal or a magnet, or held hydrogen."}, "notes": ["The crystal is taken as perfectly ordered, and any mixing of its elements on one kind of site, as in a solid solution, would usually lower the conductivity, and greatly if their masses differ widely.", "The conductivity is a mean over directions, for the perfect lattice as it is at 0 K, whether or not that survives to this temperature.", "The force constants were fitted to the forces in 70 randomly displaced supercells, with Born charges found by perturbation theory with PBEsol+U, on the crystal as relaxed in that, with a U of 6.2 eV on Ni.", "The forces are those of the ferrimagnetic state that was calculated, at 0 K. Heat that the spins carry is left out, and so is their scattering of phonons. That scattering would lower the lattice's part, above all where the spins are disordered. In our test at 300 K, MnF₂, MnO and MnTe, and NiO and Fe₂O₃ with a U, came out at 0.7 to 1.4 times their measured conductivities, but Cr₂O₃ at 3.4 times.", "The strongest bonds set the cubic forces' share, which says little of a loosely held atom.", "The carriers' medians are weighted by the heat that each mode carries, and that of the free path needn't be the product of the other two. These medians follow whichever modes still carry the heat, so more scattering can raise them.", "Branches are counted from the lowest at each wavevector.", "The phonons' mesh has 189 wavevectors, and a listed mode's share of the heat is that of all its equivalent wavevectors together. The modes nearest Γ also stand for the longer waves that the mesh misses, so their shares, and those of the lowest frequencies, depend on the mesh.", "Tunnelling between branches is in the conductivity, and is left out of the shares of the heat and of the medians.", "An element's sites are numbered in the order in which the structure lists them.", "The heat capacity and the diffusivity too are the vibrations' alone.", "Wavevectors q are in the reciprocal axes of the conventional cell.", "The remaining notes are on the crystal's structure and ground state.", "In our tests on oxides, the gap in r²SCAN with a U missed measured ones by 0.5 eV on average, and was about as often too wide as too narrow.", "r²SCAN+U can choose the wrong magnetic order, or give one to a crystal that really has none.", "With a U, an order of the d orbitals can distort a crystal far more than it really does."], "caution": "Some of these results are doubtful; see the notes after them.", "structure": {"cell": {"a": 5.841, "b": 4.939, "c": 11.923, "beta": 114.74}, "sites": [["Ca", "2e", 0, 0.1367, 0.25], ["Ca", "2f", 0.5, 0.5277, 0.25], ["Ni", "2a", 0, 0, 0], ["Ni", "2d", 0.5, 0, 0], ["Ni", "4g", 0.2415, 0.4962, 0.9915], ["O", "4g", 0.1161, 0.3222, 0.0987], ["O", "4g", 0.1967, 0.1741, 0.9033], ["O", "4g", 0.3019, 0.1838, 0.586], ["O", "4g", 0.3861, 0.3276, 0.3969]], "relaxed_in": "r²SCAN+U (U = 2.4 eV on Ni)", "starting_structure": "a calculated one from the Materials Project"}, "values": {"conductivity_W_per_m_K": 4.0, "conductivity_by_axis_W_per_m_K": {"a": 3.6, "b": 5.2, "c": 3.2}, "isotopically_pure_conductivity_W_per_m_K": 4.0, "conductivity_in_100_nm_grains_W_per_m_K": 3.4, "conductivity_by_axis_within_one_100_nm_grain_W_per_m_K": {"a": 3.1, "b": 4.5, "c": 2.6}, "frequency_below_which_heat_is_carried_in_100_nm_grains_cm-1": {"50%": 84, "90%": 256}, "percent_of_heat_by_the_lowest_three_branches_in_100_nm_grains": 48, "lattice_thermal_diffusivity_mm2_per_s": 1.2, "isochoric_heat_capacity_MJ_per_m3_K": 3.44, "heat_carriers": {"median_free_path_nm": 15, "median_speed_km_per_s": 4.1, "median_lifetime_ps": 3.6, "percent_of_heat_capacity_that_carries_half_the_heat": 0.58}, "frequency_below_which_heat_is_carried_cm-1": {"50%": 82, "90%": 233}, "percent_of_heat_by_frequency_cm-1": {"0 to 50": 20, "50 to 100": 45, "100 to 150": 16, "150 to 200": 6, "200 to 250": 5, "250 to 300": 4, "over 300": 5}, "percent_of_heat_by_branch": {"1": 17, "2": 20, "3": 16, "4": 13, "5": 11, "6": 2, "7 to 84": 22}, "modes_that_carry_the_most_heat": [{"branch": 4, "at": "q = (1/7, 1/9, 0)", "equivalent_wavevectors": 4, "frequency_cm-1": 84, "speed_km_per_s": 7.1, "lifetime_ps": 5.7, "percent_of_heat": 3.9}, {"branch": 3, "at": "q = (0, 1/9, 0)", "equivalent_wavevectors": 2, "frequency_cm-1": 57, "speed_km_per_s": 7.4, "lifetime_ps": 9.6, "percent_of_heat": 3.6}, {"branch": 1, "at": "q = (1/7, 0, 0)", "equivalent_wavevectors": 2, "frequency_cm-1": 33, "speed_km_per_s": 5.0, "lifetime_ps": 17, "percent_of_heat": 3.5}, {"branch": 5, "at": "q = (0, 0, 1/3)", "equivalent_wavevectors": 2, "frequency_cm-1": 73, "speed_km_per_s": 6.9, "lifetime_ps": 7.6, "percent_of_heat": 3.5}, {"branch": 2, "at": "q = (0, 1/9, 0)", "equivalent_wavevectors": 2, "frequency_cm-1": 32, "speed_km_per_s": 4.2, "lifetime_ps": 22, "percent_of_heat": 2.7}, {"branch": 2, "at": "q = (1/7, 1/9, −1/3)", "equivalent_wavevectors": 4, "frequency_cm-1": 51, "speed_km_per_s": 5.0, "lifetime_ps": 6.5, "percent_of_heat": 2.4}, {"branch": 3, "at": "q = (1/7, 0, 0)", "equivalent_wavevectors": 2, "frequency_cm-1": 59, "speed_km_per_s": 6.5, "lifetime_ps": 6.8, "percent_of_heat": 2.4}, {"branch": 4, "at": "q = (1/7, 1/9, −1/3)", "equivalent_wavevectors": 4, "frequency_cm-1": 84, "speed_km_per_s": 6.6, "lifetime_ps": 3.7, "percent_of_heat": 2.4}], "heat_capacity_weighted_anharmonic_linewidth_percent_of_frequency": 4.3, "cubic_forces_at_classical_thermal_displacements_percent_of_harmonic": 21, "four_phonon_percent_of_heat_carrying_phonons_scattering": 7, "tunnelling_percent_of_conductivity": 22}, "ground_state": {"method": "r²SCAN+U", "program": "dft", "energy_above_hull_meV_per_atom": 7, "magnetic_order": "ferrimagnetic", "kind_of_order_is_decided_in_this_method": false}, "notes_on_the_results": {"notes": ["The conductivity would be 6% higher without four-phonon scattering, and unchanged in the relaxation-time approximation.", "Our own correction for the longest sound waves, which phono3py's mesh samples poorly, gives 13% of the conductivity.", "The grains' walls are taken to scatter every phonon. The conductivity in grains includes 0.89 W/(m K) of tunnelling, which was calculated again with the walls' scattering added to the modes' widths. The values by axis within one grain include tunnelling.", "Tunnelling isn't calculated again for the mean values without four-phonon scattering and with one isotope of each element, but is held at 0.89 W/(m K).", "By the fitted force constants, the lowest optical mode at Γ is 58 cm⁻¹, moving the atoms mostly along a, with 66% of its kinetic energy on Ni (33% on Ni3 and 17% on Ni2) and 32% on O; and the lowest mode of the waves that double the cell, at q = (0, 0, 1/2), is 37 cm⁻¹, moving the atoms mostly along a, with 57% of its kinetic energy on Ni (28% on Ni3 and 14% on Ni2), 30% on O and 13% on Ca. Under 40 cm⁻¹ the fit can be off by tens of cm⁻¹, and can hide a weak instability. A mode can be low because its atoms are heavy, so these shares needn't show which atom is held most loosely.", "At 600 K its phonons are strongly damped. Heat then also shifts their frequencies, which is left out, and can change the value by a third or more.", "A separate calculation of its harmonic spectrum, by frozen waves, found no imaginary mode at its own wavevectors.", "The remaining notes are on the crystal's structure and ground state.", "The crystal's relaxation began in space group Pmmn with 28 atoms in the primitive cell, and didn't keep that symmetry.", "The magnetic order is undecided, since the lowest states are too close to rank with confidence.", "The gap depends on the order: in r²SCAN+U and on the same k-points, another state, with a net moment of 1.5 μB per formula unit, has a gap that is 0.25 eV narrower.", "Against the structure on which the magnetic orders were first compared, the lowest one's relaxation strains the crystal by up to 4.4% and shifts atoms by up to 0.27 Å."]}, "run_times": {"this_property": ["Drawing of randomly displaced supercells: 2 s on 4 vCPUs (AMD EPYC).", "r²SCAN+U single point, 74 runs (spin-polarised): from 42 s (84 atoms, 8 k-points) to 4.1 min (140 atoms, 2×2×2 k-mesh) on 16 vCPUs, summing to 2.3 h.", "PBEsol+U single point, 2 runs (28 atoms, 36 k-points, spin-polarised): 17 to 26 s each on 4 vCPUs (AMD EPYC).", "PBEsol+U single point (28 atoms, 128 k-points, spin-polarised): 27 s on 16 vCPUs (AMD EPYC).", "PBEsol+U search for the lowest filling of the orbitals (28 atoms, 8 k-points, spin-polarised, light settings): 32 s on 4 vCPUs (AMD EPYC).", "PBEsol+U relaxation (28 atoms, 60 k-points, spin-polarised, 8 steps): 30 s on 16 vCPUs (AMD EPYC).", "PBEsol+U single point with band energies, 3 runs (28 atoms, 128 k-points, spin-polarised): from 21 s (bands at 20 k-points) to 59 s (bands at 152 k-points) on 16 vCPUs (AMD EPYC), summing to 1.8 min.", "PBEsol+U DFPT permittivity and Born charges with their ground state (28 atoms, 128 k-points, further k-points of its own for the field's response, spin-polarised): 3.4 min on 16 vCPUs (AMD EPYC).", "phono3py and FourPhonon, phonon Boltzmann transport with three-phonon scattering and randomly sampled four-phonon processes, after a fit of force constants to given forces (28 atoms, 189 three-phonon q-points): 8.1 min on 16 vCPUs (Intel Xeon).", "Together these used 41 vCPU-hours."]}}